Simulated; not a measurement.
{"material": "amorphous SiO₂/largely crystalline HfO₂ with an oxide layer of 75% Zr and 25% Sc", "family": "dipole layers between amorphous silica and largely crystalline hafnia", "design": {"dopant": "Zr", "codopant": "Sc", "share": 25}, "added_cations_1e14_per_cm2": {"Sc": 1.81, "Zr": 5.44}, "method": "Learned potentials made this structure. NEP89 quenched the two films, and PET-MAD relaxed them, and then, with every mass set to 25 u, melted the middle of the stack at 5000 K, held it at 3200 K for 4.5 ps, cooled it to 1400 K in 9 ps and then to 100 K, and relaxed it. r²SCAN at 500 eV (PAW, Γ point, dipole correction) then relaxed it for up to 12 steps, towards 0.12 eV/Å. Atoms tagged 0 stayed where the potentials put them, and those tagged 2 moved as one body. The undoped stacks' and crystalline oxides' values were calculated beforehand in the DFT code, with the same PAW files. A threshold shift is the vacuum step of a blank, which is the same stack with a layer of HfO₂, less this stack's.", "check_against_measurements": "This method missed its check: for six elements, differences between mean shifts were 0.32 V off, where 0.25 was allowed and predicting no change gives 0.44. That supports a large change's direction, and not its size. The other quantities are unchecked. Measured with Sc alone, in other stacks: −0.05 V for a whole film of its oxide, with fixed charge taken out (Adachi et al., ECS Transactions 11(4), 157, 2007). No measured shift was compared for Zr.", "limits": "There is no silicon channel, gate metal or fixed charge, and the layer was put at the interface by hand. The potentials have no explicit long-range electrostatics. PET-MAD's energies favour large dipoles more than r²SCAN's do, so it probably exaggerates differences between layers. The slab's free faces can set its gap. The melt's height is fixed by an assumed volume for each oxide, which the added thickness mostly repeats.", "note": "This is one small glass. Its step scatters from glass to glass by 0.6 to 1.2 V, depending on the layer, so only the mean of many is a prediction. A state's shares are as the DFT code divides it among the atoms, and another division would give other shares.", "zero_of_the_shifts": "The blank only adds HfO₂ to HfO₂, which should shift nothing, yet its vacuum step lies 0.26 ± 0.05 V from that of the stack with no layer, for an unknown cause. So the zero of these shifts is unsure by about that much, and those from the blank were mostly more negative than the measured ones. This layer's mean shift is negative from the blank and positive from the stack with no layer, so the calculation doesn't show which way it moves a threshold.", "threshold_shift_of_all_cells_V": {"mean": -0.095, "standard_error": 0.066, "cells": 127, "mean_from_the_stack_with_no_layer": 0.167}, "r2SCAN": {"vacuum_step_hafnia_less_silica_eV": -2.572, "slab_gap_eV": 4.058, "highest_filled_state_shares": {"Si": 0.04, "O": 0.96, "Hf": 0.0, "Sc": 0.0, "Zr": 0.0}, "lowest_empty_state_shares": {"Si": 0.0, "O": 0.39, "Hf": 0.6, "Sc": 0.0, "Zr": 0.01}, "threshold_shift_V": 1.028, "largest_force_left_eV_per_angstrom": 0.11, "dopants": {"Sc": {"effective_coordination_number": 4.99, "oxygen_bond_angstrom": 2.108, "share_of_its_oxygens_on_Si": 0.2, "share_of_its_oxygens_on_Hf": 0.8}, "Zr": {"effective_coordination_number": 5.17, "oxygen_bond_angstrom": 2.064, "share_of_its_oxygens_on_Si": 0.21, "share_of_its_oxygens_on_Hf": 0.75}}, "Si_O_Si_bridges": 44, "oxygens_on_one_Si": 8, "O_O_bonds": 0}, "structure_from_the_learned_potentials": {"cell_angstrom": [10.5, 10.5, 29.0], "elements": "Si O Si Si Si O O O O Si O O Si O O O O O Si O O Si O O Si Si O Si O Si O O O O Si O O Si O Si O O O Si Si O Si Si Si O Si O O O Si O O O O O O O O Si O O O O O Si O O Hf O Hf O O O O O O Hf O O O Hf Hf O Hf O O Hf Hf Hf O O Hf O Hf O O Hf Hf Hf O Hf O O O Hf O O Hf Hf Hf O O O O O O Hf O O Hf O O O O O O O O O O Hf O O Hf Hf O O O O Sc O Sc Zr O O O O O O Zr O O Zr O Zr O Zr O O O Zr O", "tags": "00001001110001000001110011011001110110111000011011000011100110111100100022121212221221212222211121112112212222112212212112211122222111111211111111111111111111111111111", "positions_angstrom": [[8.664, 9.329, 6.329], [10.185, 8.838, 6.268], [7.684, 6.596, 6.182], [7.259, 2.282, 8.608], [7.594, 6.774, 11.245], [2.057, 10.131, 6.25], [5.978, 1.662, 7.814], [1.363, 7.386, 13.527], [3.675, 0.197, 17.827], [2.739, 2.354, 9.228], [9.453, 3.037, 5.335], [3.985, 9.291, 7.725], [4.941, 5.082, 6.355], [9.603, 2.812, 10.575], [10.035, 4.465, 7.584], [1.264, 8.725, 8.313], [8.048, 9.364, 7.849], [1.68, 3.224, 8.381], [7.469, 8.053, 8.648], [3.861, 0.897, 12.077], [3.768, 7.28, 9.725], [2.634, 1.969, 12.338], [6.226, 5.941, 5.839], [8.746, 0.332, 5.718], [5.188, 4.224, 9.201], [4.44, 6.427, 10.971], [8.416, 2.32, 7.492], [9.192, 1.198, 10.614], [4.2, 2.988, 9.191], [5.539, 1.998, 6.268], [4.389, 0.881, 5.998], [0.329, 4.987, 9.993], [1.033, 8.119, 10.946], [7.806, 1.253, 9.747], [3.386, 0.126, 7.039], [2.213, 2.352, 10.787], [3.169, 6.431, 11.981], [2.026, 5.938, 6.202], [10.234, 0.002, 10.007], [3.577, 10.042, 11.256], [6.728, 3.698, 9.178], [6.88, 1.986, 5.345], [7.811, 8.13, 5.58], [4.512, 8.522, 9.026], [0.859, 4.606, 8.498], [8.87, 0.869, 12.165], [0.704, 1.336, 14.652], [1.22, 8.806, 6.692], [9.624, 4.419, 10.962], [4.784, 4.92, 10.579], [9.922, 4.499, 5.955], [8.8, 5.603, 5.56], [1.813, 5.718, 7.803], [5.887, 7.891, 8.507], [2.113, 7.693, 12.139], [1.828, 1.689, 15.804], [3.173, 8.918, 12.342], [4.932, 5.23, 7.958], [3.539, 5.602, 5.737], [2.28, 10.212, 10.292], [1.422, 1.194, 13.178], [0.9, 5.006, 5.439], [4.771, 9.601, 10.248], [0.972, 9.372, 9.848], [7.994, 7.93, 10.154], [5.944, 6.927, 11.398], [4.967, 3.49, 6.044], [1.839, 7.519, 5.949], [0.862, 8.646, 16.42], [8.409, 1.913, 5.921], [7.998, 6.759, 7.796], [3.024, 1.074, 8.283], [6.349, 5.23, 22.139], [7.461, 3.48, 21.849], [4.946, 0.141, 19.467], [10.182, 10.477, 21.651], [3.097, 3.132, 13.33], [7.792, 1.731, 23.663], [8.963, 1.68, 19.823], [4.983, 1.727, 23.615], [10.181, 3.473, 21.647], [3.685, 10.477, 23.238], [4.237, 8.721, 16.116], [2.213, 10.476, 21.846], [7.463, 10.482, 21.849], [2.639, 9.024, 17.35], [1.098, 1.727, 22.128], [6.188, 3.446, 17.843], [1.099, 8.727, 22.131], [2.541, 8.728, 23.661], [2.54, 1.73, 23.654], [8.937, 3.477, 23.236], [1.099, 5.226, 22.129], [7.549, 5.2, 18.129], [3.396, 3.476, 17.557], [3.314, 7.992, 18.877], [6.35, 8.731, 22.137], [0.328, 5.024, 15.417], [10.135, 6.784, 19.528], [0.608, 6.502, 17.813], [4.933, 10.48, 21.655], [4.916, 6.986, 19.519], [2.071, 5.137, 18.095], [8.936, 10.479, 23.238], [7.794, 5.228, 23.665], [10.01, 3.451, 19.539], [10.235, 1.728, 23.607], [4.984, 5.228, 23.614], [2.211, 6.977, 21.847], [6.347, 1.73, 22.138], [0.367, 8.668, 19.947], [8.222, 7.213, 12.651], [3.686, 6.976, 23.239], [3.683, 3.477, 23.238], [10.306, 0.088, 19.549], [10.18, 6.976, 21.647], [4.983, 8.727, 23.611], [5.811, 8.766, 19.986], [2.54, 5.227, 23.66], [1.228, 0.006, 18.131], [6.202, 1.758, 19.932], [8.939, 6.977, 23.239], [7.793, 8.733, 23.664], [0.974, 1.776, 19.975], [4.791, 3.561, 19.358], [3.627, 5.278, 19.409], [4.932, 6.978, 21.654], [10.235, 5.225, 23.604], [4.932, 3.477, 21.656], [2.212, 3.479, 21.842], [10.235, 8.722, 23.607], [7.572, 3.084, 14.011], [8.566, 7.202, 18.221], [9.303, 7.468, 15.211], [4.97, 1.808, 15.45], [7.557, 8.168, 14.253], [5.939, 7.153, 14.451], [7.461, 6.981, 21.854], [7.637, 1.601, 18.271], [6.422, 3.306, 15.675], [3.665, 1.886, 19.662], [0.917, 3.462, 18.056], [8.937, 10.352, 18.086], [8.656, 3.408, 18.019], [3.434, 3.028, 15.249], [6.171, 5.208, 19.912], [5.819, 10.424, 15.978], [9.169, 8.65, 16.924], [6.99, 10.128, 14.075], [7.491, 1.51, 16.15], [6.203, 0.171, 17.949], [8.866, 5.184, 19.727], [7.374, 8.924, 16.226], [2.756, 6.328, 16.384], [9.283, 4.38, 14.414], [8.252, 5.344, 10.765], [10.072, 2.548, 14.545], [0.886, 6.907, 15.352], [10.059, 0.169, 14.875], [8.379, 1.135, 14.06], [7.752, 4.9, 16.035], [2.221, 1.788, 18.175], [5.779, 6.471, 17.688], [9.894, 4.602, 12.555], [4.84, 4.58, 15.401], [4.791, 6.638, 15.926], [0.946, 5.198, 19.989]]}, "structure_after_r2SCAN": {"cell_angstrom": [10.5, 10.5, 29.0], "elements": "Si O Si Si Si O O O O Si O O Si O O O O O Si O O Si O O Si Si O Si O Si O O O O Si O O Si O Si O O O Si Si O Si Si Si O Si O O O Si O O O O O O O O Si O O O O O Si O O Hf O Hf O O O O O O Hf O O O Hf Hf O Hf O O Hf Hf Hf O O Hf O Hf O O Hf Hf Hf O Hf O O O Hf O O Hf Hf Hf O O O O O O Hf O O Hf O O O O O O O O O O Hf O O Hf Hf O O O O Sc O Sc Zr O O O O O O Zr O O Zr O Zr O Zr O O O Zr O", "tags": "00001001110001000001110011011001110110111000011011000011100110111100100022121212221221212222211121112112212222112212212112211122222111111211111111111111111111111111111", "positions_angstrom": [[8.664, 9.329, 6.329], [10.185, 8.838, 6.268], [7.684, 6.596, 6.182], [7.259, 2.282, 8.608], [7.649, 6.726, 11.183], [2.057, 10.131, 6.25], [5.978, 1.662, 7.814], [1.375, 7.381, 13.448], [3.825, 0.18, 17.642], [2.741, 2.357, 9.206], [9.453, 3.037, 5.335], [3.985, 9.291, 7.725], [4.941, 5.082, 6.355], [9.632, 2.806, 10.468], [10.035, 4.465, 7.584], [1.264, 8.725, 8.313], [8.048, 9.364, 7.849], [1.68, 3.224, 8.381], [7.469, 8.053, 8.648], [3.904, 0.931, 12.01], [3.779, 7.276, 9.73], [2.648, 1.962, 12.267], [6.226, 5.941, 5.839], [8.746, 0.332, 5.718], [5.188, 4.218, 9.193], [4.487, 6.424, 10.957], [8.416, 2.32, 7.492], [9.235, 1.193, 10.531], [4.202, 2.983, 9.198], [5.539, 1.998, 6.268], [4.389, 0.881, 5.998], [0.362, 5.008, 9.983], [1.073, 8.121, 10.913], [7.809, 1.24, 9.735], [3.386, 0.126, 7.039], [2.185, 2.341, 10.748], [3.242, 6.463, 11.996], [2.026, 5.938, 6.202], [10.27, 0.006, 9.939], [3.602, 10.056, 11.232], [6.726, 3.689, 9.181], [6.88, 1.986, 5.345], [7.811, 8.13, 5.58], [4.512, 8.522, 9.026], [0.859, 4.606, 8.498], [8.981, 0.858, 12.089], [0.79, 1.291, 14.583], [1.22, 8.806, 6.692], [9.649, 4.397, 10.889], [4.791, 4.913, 10.573], [9.922, 4.499, 5.955], [8.8, 5.603, 5.56], [1.813, 5.718, 7.803], [5.887, 7.891, 8.507], [2.159, 7.708, 12.093], [1.945, 1.659, 15.7], [3.188, 8.954, 12.337], [4.932, 5.23, 7.958], [3.539, 5.602, 5.737], [2.305, 10.211, 10.276], [1.481, 1.135, 13.108], [0.9, 5.006, 5.439], [4.799, 9.588, 10.248], [0.999, 9.376, 9.821], [8.034, 7.919, 10.136], [6.007, 6.9, 11.36], [4.967, 3.49, 6.044], [1.839, 7.519, 5.949], [0.996, 8.629, 16.277], [8.409, 1.913, 5.921], [7.998, 6.759, 7.796], [3.024, 1.074, 8.283], [6.526, 5.227, 21.922], [7.638, 3.478, 21.632], [5.107, 0.132, 19.255], [10.359, 10.475, 21.434], [3.076, 3.154, 13.24], [7.968, 1.728, 23.446], [9.129, 1.693, 19.63], [5.16, 1.725, 23.398], [10.358, 3.47, 21.43], [3.862, 10.475, 23.021], [4.384, 8.719, 15.93], [2.39, 10.474, 21.629], [7.639, 10.48, 21.632], [2.786, 9.014, 17.151], [1.274, 1.724, 21.911], [6.336, 3.444, 17.652], [1.276, 8.725, 21.914], [2.718, 8.726, 23.444], [2.717, 1.727, 23.437], [9.114, 3.475, 23.019], [1.276, 5.224, 21.912], [7.706, 5.212, 17.936], [3.556, 3.476, 17.385], [3.468, 7.991, 18.685], [6.527, 8.729, 21.92], [0.487, 4.95, 15.277], [10.289, 6.786, 19.307], [0.736, 6.443, 17.598], [5.11, 10.478, 21.438], [5.076, 6.991, 19.306], [2.238, 5.121, 17.919], [9.113, 10.477, 23.021], [7.97, 5.226, 23.448], [10.169, 3.453, 19.324], [10.412, 1.726, 23.39], [5.16, 5.226, 23.397], [2.388, 6.975, 21.63], [6.524, 1.728, 21.921], [0.52, 8.666, 19.726], [8.34, 7.128, 12.569], [3.862, 6.974, 23.022], [3.86, 3.475, 23.021], [10.464, 0.093, 19.34], [10.357, 6.974, 21.43], [5.16, 8.724, 23.394], [5.989, 8.758, 19.78], [2.717, 5.225, 23.443], [1.381, 0.004, 17.942], [6.371, 1.752, 19.734], [9.116, 6.975, 23.022], [7.97, 8.731, 23.448], [1.144, 1.772, 19.773], [4.953, 3.557, 19.163], [3.799, 5.277, 19.222], [5.109, 6.975, 21.437], [10.412, 5.223, 23.387], [5.109, 3.475, 21.439], [2.389, 3.477, 21.626], [10.412, 8.72, 23.39], [7.686, 3.067, 13.862], [8.723, 7.216, 18.024], [9.405, 7.434, 15.086], [5.068, 1.816, 15.291], [7.685, 8.166, 14.105], [6.09, 7.129, 14.288], [7.638, 6.978, 21.638], [7.789, 1.605, 18.083], [6.518, 3.306, 15.492], [3.84, 1.878, 19.466], [1.081, 3.454, 17.862], [9.074, 10.376, 17.904], [8.811, 3.409, 17.815], [3.525, 3.051, 15.115], [6.34, 5.212, 19.708], [5.917, 10.422, 15.789], [9.299, 8.698, 16.727], [7.074, 10.118, 13.922], [7.593, 1.515, 15.977], [6.353, 0.173, 17.755], [9.032, 5.182, 19.522], [7.492, 8.937, 16.062], [2.897, 6.329, 16.236], [9.393, 4.354, 14.321], [8.267, 5.292, 10.694], [10.166, 2.504, 14.48], [0.98, 6.851, 15.264], [10.143, 0.125, 14.832], [8.483, 1.12, 13.964], [7.862, 4.897, 15.861], [2.384, 1.773, 17.989], [5.929, 6.472, 17.485], [9.956, 4.555, 12.467], [4.952, 4.582, 15.212], [4.922, 6.624, 15.733], [1.116, 5.207, 19.784]]}, "run_times": ["melt and quench of 2 cells with the learned potential PET-MAD, 64 runs (167 atoms): 2,352 to 5,204 s each on 4 vCPUs (AMD EPYC, Intel Xeon).", "r²SCAN relaxation, 128 runs (167 atoms): 99 to 1,208 s each on 16 vCPUs (AMD EPYC, Intel Xeon).", "HSE06 single point, 4 runs (167 atoms): 460 to 646 s each on 16 vCPUs (AMD EPYC)."]}